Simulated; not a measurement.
{"formula": "Li4Sr3Si2N6", "space_group": "C2/m", "property": "large polarons", "method": {"name": "r²SCAN, by Fröhlich's model and Feynman's solution of it, from the band masses, the Born charges and the vibrations at Γ", "program": "dft", "known_error": "In our tests on six simple semiconductors and halides, the electrons' coupling lay within 20% of the value that follows from measurements in five (listed by Devreese, arXiv:cond-mat/0004497) and was half of it in CuCl (whose measured phonon we took from memory), and holes, edges of d or f bands and compounds of Pb, Bi or Po weren't tested."}, "notes": ["Masses are in electron masses, at the polar phonons' energy from each band edge, and α is the Fröhlich coupling. The model leaves out short-range forces, which can trap a carrier whatever its α.", "Here k is in the reciprocal vectors of the cell that is given.", "The remaining notes are on the crystal's structure and ground state.", "The gap in r²SCAN is typically 20 to 30% too narrow, by our tests."], "values": {"electron_frohlich_coupling": 3.09, "electron_polaron_binding_meV": 153, "electron_polaron_mass_m_e": 1.9, "hole_frohlich_coupling": 3.26, "hole_polaron_binding_meV": 156, "hole_polaron_mass_m_e": 2.1, "mean_longitudinal_polar_phonon_meV": 47}, "structure": {"cell": {"a": 6.116, "b": 9.649, "c": 6.193, "beta": 89.73}, "sites": [["Li", "8j", 0.1382, 0.324, 0.1206], ["Sr", "2a", 0, 0, 0], ["Sr", "4h", 0, 0.1919, 0.5], ["Si", "4i", 0.39, 0, 0.3277], ["N", "4i", 0.3185, 0, 0.6212], ["N", "8j", 0.1991, 0.3499, 0.7956]], "relaxed_in": "r²SCAN", "starting_structure": "a calculated one from the Materials Project"}, "ground_state": {"method": "r²SCAN", "program": "dft", "energy_above_hull_meV_per_atom": 0, "magnetic_order": "none"}, "notes_on_the_results": {"notes": ["ε∞ is 4.68 and ε₀ is 20.9, and 1/ε∞ − 1/ε₀, as a mean over directions, is 0.164. The longitudinal polar modes that screen most lie between 19 and 109 meV. One mean stands for them only roughly.", "Electrons, at the zone-boundary point k = (0, 1, 0): the conductivity mass is 0.75, and α uses ⟨√m⟩² = 1.1. Summed over the polar modes, α is 3.09, and with a mean phonon of 48 meV the length √(ħ/2mω) is 8.7 Å. The polaron is bound by 153 meV, and its mass is 1.9. With the band's anisotropy, the coupling adds to the polaron's mass, to first order, as α = 4.22 would in a round band. By direction and band, the masses run from about 0.32 to 4.3 or more, so one mass stands for them only roughly.", "Holes, at a point near k = (0.19, 1, −0.29): the conductivity mass is 0.89, and α uses ⟨√m⟩² = 1.1. Summed over the polar modes, α is 3.26, and with a mean phonon of 46 meV the length √(ħ/2mω) is 8.8 Å. The polaron is bound by 156 meV, and its mass is 2.1. With the band's anisotropy, the coupling adds to the polaron's mass, to first order, as α = 3.97 would in a round band. By direction and band, the masses run from about 0.55 to 6.5 or more, so one mass stands for them only roughly. At the zone-boundary point k = (0, 1, 0) the valence bands are within 0.03 eV of this edge, which a parabola with that conductivity mass wouldn't be, so the holes' values are rough.", "Each band within 0.12 eV of an edge is calculated out to 0.4 Å⁻¹ from it, and interpolated smoothly between the calculated directions. The conductivity mass is from the carriers' mean squared speed in those bands, by Boltzmann's weights. Their kT is set to two fifths of the phonons' energy, so that a parabolic band's current would be carried at that energy.", "For the coupling and the range of masses, a band is taken as a parabola in each direction, which understates α and the polaron's mass where it flattens further out. Where it doesn't reach the phonons' energy, the parabola is fitted where it comes nearest to that, and is rough. In the coupling, a split-off band counts by its Boltzmann factor at 300 K, or is left out if it's over 0.04 eV away and flat in some direction. A polaron's mass is the conductivity mass times the factor that Feynman's whole solution gives for the ellipsoid that best fits its band."]}, "run_times": {"this_property": ["r²SCAN DFPT Γ-point phonons, permittivity and Born charges with their ground state (15 atoms, 72 k-points, further k-points of its own for the field's response): 29 s on 16 vCPUs (AMD EPYC).", "r²SCAN DFPT Γ-point phonons with their ground state (15 atoms, 300 k-points): 50 s on 16 vCPUs (AMD EPYC).", "r²SCAN single point with band energies, 2 runs (15 atoms, 48 k-points): 7 s (bands at 105 k-points) and 8 s (bands at 197 k-points) on 16 vCPUs (AMD EPYC).", "r²SCAN single point with band energies (15 atoms, 48 k-points, bands at 1 k-point): 8 s on 4 vCPUs (AMD EPYC).", "Together these used 26 vCPU-minutes."]}}